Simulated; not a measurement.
{"formula": "Pd4Pt5Zn2", "space_group": "C2/m", "property": "electric field gradients and quadrupole couplings", "method": {"name": "r²SCAN", "program": "our DFT code", "known_error": "These runs use's own PAW data, which differ from the ground state's."}, "notes": ["The gradients are for atoms at rest. Vzz is the tensor's principal value of largest size. A coupling is the size of eQVzz/h, for the isotope's tabulated quadrupole moment Q (Stone, IAEA, INDC(NDS)-0833, 2021). A site's number counts its element's sites in the structure's order.", "Spin–orbit coupling is left out, which can move the gradients at and beside Pt. In our tests it moved some heavy elements' by next to nothing, and Bi's in Bi₂Se₃ by over half."], "caution": "Some of these results are doubtful; see the notes after them.", "structure": {"cell": {"a": 9.15, "b": 2.779, "c": 12.785, "beta": 91.39}, "sites": [["Pd", "4i", 0.0958, 0, 0.6428], ["Pd", "4i", 0.2683, 0, 0.9075], ["Pt", "2a", 0, 0, 0], ["Pt", "4i", 0.1707, 0, 0.2686], ["Pt", "4i", 0.3653, 0, 0.547], ["Zn", "4i", 0.452, 0, 0.1787]], "relaxed_in": "r²SCAN", "starting_structure": "a calculated one from the Alexandria database"}, "values": {"sites": {"Pd1": {"Vzz_1e21_V_per_m2": 1.09, "asymmetry": 0.79, "isotope": "105Pd", "quadrupole_coupling_size_MHz": 17.4, "highest_NQR_line_MHz": 4.75}, "Pd2": {"Vzz_1e21_V_per_m2": 1.03, "asymmetry": 0.45, "isotope": "105Pd", "quadrupole_coupling_size_MHz": 16.4, "highest_NQR_line_MHz": 4.74}, "Pt1": {"Vzz_1e21_V_per_m2": 6.82, "asymmetry": 0.83, "Vzz_axis": "at 35° to its shortest bond (to Zn)"}, "Pt2": {"Vzz_1e21_V_per_m2": 1.96, "asymmetry": 0.41, "Vzz_axis": "at 53° to its shortest bond (to Zn)"}, "Pt3": {"Vzz_1e21_V_per_m2": -1.86, "asymmetry": 0.12, "Vzz_axis": "at 37° to its shortest bond (to Pt)"}, "Zn": {"Vzz_1e21_V_per_m2": -2.35, "asymmetry": 0.87, "isotope": "67Zn", "quadrupole_coupling_size_MHz": 6.94, "highest_NQR_line_MHz": 1.87}}}, "ground_state": {"method": "r²SCAN", "program": "our DFT code", "energy_above_hull_meV_per_atom": 42, "magnetic_order": "none"}, "notes_on_the_results": {"notes": ["By Löwdin's projections in our DFT code, Pt1's d orbitals hold 9.20 electrons, and dxy + dx²−y² − (dxz + dyz)/2 − dz² is −0.11, with z along the axis of Vzz; Pt2's d orbitals hold 9.09 electrons, and dxy + dx²−y² − (dxz + dyz)/2 − dz² is 0.00, with z along the axis of Vzz; Pt3's d orbitals hold 8.97 electrons, and dxy + dx²−y² − (dxz + dyz)/2 − dz² is −0.04, with z along the axis of Vzz. These counts move charge from anions to cations, so they compare only between sites with like neighbours, and to about 0.03 electron. A positive imbalance makes Vzz more positive, but uneven p orbitals, which aren't counted, often outweigh it.", "The gradient at Pd1, Pd2, Pt1, Pt2 and Pt3 is what is left of large parts that cancel. In our repeats of gradients over 0.3 × 10²¹ V/m² that passed our other checks, our DFT code's and VASP's sizes differed by over a quarter at 3 of 36 sites of Pd.", "At Pd1, Pd2 and Zn, a coarser mesh of k-points may change the gradient by up to a quarter, or by 0.04 × 10²¹ V/m² where it is small.", "We haven't compared a gradient at Pt1, Pt2 and Pt3 with measurement, so the known error doesn't cover it.", "Where the asymmetry is near 1, Vzz's sign and axis say little."]}, "run_times": {"this_property": ["Our DFT code, r²SCAN single point with electric field gradients (11 atoms, 1,152 k-points): 2.0 min on 16 vCPUs (Intel Xeon).", "Our DFT code, r²SCAN single point with electric field gradients on a coarser k-mesh as a check (11 atoms, 576 k-points): 32 s on 4 vCPUs (Intel Xeon).", "Our DFT code, r²SCAN single point (11 atoms, 576 k-points): 24 s on 16 vCPUs (AMD EPYC).", "Together these used 40 vCPU-minutes."]}}